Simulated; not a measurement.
{"formula": "Li4UO5", "space_group": "I4/m", "property": "point defect", "of": {"defect": "Ce on Li's site"}, "method": {"name": "DD-RSH-CAM supercell at one k-point, with the atoms held where r²SCAN left them after a search in PBEsol, and corrected for its size", "program": "VASP 6.6.1, with our DFT code for the band gap and the permittivities, and pydefect 0.10.1 for the correction", "known_error": "Levels of a 4f shell weren't checked against measurement, but in r²SCAN Eu's lay 1.1 and 2.9 eV nearer the valence band, in two crystals, than an empirical model of spectra puts them."}, "notes": ["Charges from +3 to +1 were calculated, in a supercell of 80 atoms whose images lie 9.5 Å apart. There, at one mean-value k-point, away from Γ, VASP relaxed ten defect structures with PBEsol, and then, with r²SCAN, the best at each charge that the defect held. A relaxation stops, often at its first step in the second functional, once it is predicted to gain under 4 meV more in the first or 8 meV in the second, and that gain is counted. One that runs out of steps may have up to 50 meV left. The size correction (after Kumagai and Oba) uses a static permittivity of 13 to 22 by axis.", "The remaining notes are on the crystal's structure and ground state.", "Where empty 5f levels set the gap, that in r²SCAN can be far narrower than a hybrid functional's, and we haven't tested it against measurement.", "With spin–orbit coupling a gap in r²SCAN is usually too narrow, so it needn't be nearer the real one than the gap without."], "caution": "Some of these results are doubtful; see the notes after them.", "structure": {"cell": {"a": 6.689, "c": 4.44}, "sites": [["Li", "8h", 0.1854, 0.4191, 0], ["U", "2a", 0, 0, 0], ["O", "2b", 0, 0, 0.5], ["O", "8h", 0.0868, 0.7112, 0]], "relaxed_in": "r²SCAN", "starting_structure": "a calculated one from the Materials Project"}, "values": {"stable_charges": null, "transition_levels": null}, "ground_state": {"method": "r²SCAN", "program": "our DFT code", "energy_above_hull_meV_per_atom": 0, "magnetic_order": "none"}, "notes_on_the_results": {"notes": ["VASP then ran DD-RSH-CAM on three of the defect's structures and on the perfect cell, with the atoms held. Those are the states that were stable in r²SCAN or might become so, with any other spin that lay lowest in PBEsol but that neither of the two could hold, and the hybrid hasn't tested any other charge. The valence-band top is the perfect cell's highest level, moved by r²SCAN's step from its k-point to the true top, and the gap of 5.8 eV is DD-RSH-CAM's by our DFT code. These values leave out spin–orbit coupling, which narrows the ground state's gap by 0.42 eV. DD-RSH-CAM's share of exact exchange falls from 100% at short range to 25% at long range, which is the inverse of the crystal's electronic permittivity, and is half way between at 0.3 Å. Where a band edge is made of f levels, DD-RSH-CAM's gap can be far too wide. In our tests of CeO₂ and ThO₂, whose f shells are empty, it is 5.0 and 7.3 eV, where HSE06 gives 3.6 and 6.1.", "Its levels in DD-RSH-CAM aren't settled, since not every run finished soundly.", "Counting from the valence-band top, the study from r²SCAN's energies, in HSE06's gap of 4.0 eV, has (+3/+2) at 2.00 eV; (+2/+1) at 3.07 eV; (+1/0) not settled. That puts (+3/+2) 2.04 eV and (+2/+1) 0.96 eV below HSE06's conduction-band bottom.", "These further numbers aren't settled. By DD-RSH-CAM's own states, at +3 and +2, (+3/+2) lies 2.82 eV above the valence-band top.", "The remaining notes are on the crystal's structure and ground state.", "Learned potentials relaxed some other structures of this formula and put them higher, and DFT didn't calculate them, so one may still be lower."]}, "run_times": {"this_property": ["Our DFT code, r²SCAN DFPT permittivity and Born charges with their ground state (10 atoms, 160 k-points, 640-point k-mesh for the field's response in a reduced basis, 1,024-point k-mesh for the sum of the electric susceptibility): 3.9 min on 4 vCPUs (Intel Xeon 6975P-C).", "Our DFT code, RPA@r²SCAN dielectric matrix at one q-point with its ground state (10 atoms, 2×2×2 k-mesh, 892 empty bands, 150 eV screening cutoff): 14 s on 4 vCPUs (Intel Xeon).", "Our DFT code, DD-RSH-CAM single point (10 atoms, 5×5×5 k-mesh): 42 s on 16 vCPUs (Intel Xeon).", "Our DFT code, DD-RSH-CAM's screened stand-in single point with band energies (10 atoms, 5×5×5 k-mesh, bands at 5 k-points): 95 s on 16 vCPUs (Intel Xeon).", "Our DFT code, r²SCAN single point (10 atoms, 96 k-points): 4 s on 4 vCPUs (AMD EPYC).", "Our DFT code, HSE06 single point with band energies (10 atoms, 5×5×5 k-mesh, bands at 5 k-points): 42 s on 16 vCPUs (AMD EPYC).", "Our DFT code, r²SCAN single point with band energies (10 atoms, 7×7×7 k-mesh, bands at 4 k-points): 9 s on 4 vCPUs (AMD EPYC).", "Our DFT code, r²SCAN DFPT Γ-point phonons, permittivity and Born charges with their ground state (10 atoms, 160 k-points, 640-point k-mesh for the field's response in a reduced basis, 1,024-point k-mesh for the sum of the electric susceptibility): 1.9 min on 16 vCPUs (AMD EPYC).", "pydefect, finite-size charge corrections, 15 runs: 2 to 3 s each on 4 vCPUs, summing to 32 s.", "Its runs, timed or not, include those on the perfect crystal, and the semilocal search for the defect's structures."]}}